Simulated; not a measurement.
{"formula": "LaRh2", "space_group": "Fd-3m", "property": "surface energy and work function", "of": {"face": "(1 0 0)", "termination": "half a plane of Rh, with La at 0.96 Å beneath it as cut"}, "method": {"name": "r²SCAN on a slab", "program": "dft", "known_error": "In our r²SCAN tests, work functions were 0.2 eV too low on average and up to 0.7 (37 faces of 16 crystals), and five elements' mean surface energies within 21% of measurement; compounds' are untested."}, "notes": ["The surface stress is rough: in our test on one face of a metal, it went from 0.8 to 1.9 N/m with the mesh and the thickness.", "The cut leaves half of one plane on each side, and a face that ends in a whole plane can have very different values.", "The cut breaks 34.2 La–Rh (3.17 Å), 13.7 Rh–Rh (2.71 Å) and 6.8 La–La (3.31 Å) bonds per nm², for the two new faces together.", "The slab is bare and stoichiometric. A learned potential (PET-OMat) chose its cut and starting positions, from which r²SCAN relaxed it. A reconstruction may have been missed, and no other thickness was tried."], "values": {"surface_energy_J_per_m2": 1.65, "work_function_eV": 3.29, "tensile_surface_stress_averaged_over_directions_N_per_m": 2.2, "outer_atoms_move_out_from_slab_middle_A": {"Rh": -0.21}}, "structure": {"origin_choice": 2, "cell": {"a": 7.651}, "sites": [["La", "8a", 0.125, 0.125, 0.125], ["Rh", "16d", 0.5, 0.5, 0.5]], "relaxed_in": "r²SCAN", "starting_structure": "a measured one from the Crystallography Open Database", "slab": {"atoms": 48, "thickness_A": 15.3, "surface_cell": {"a": 5.41, "b": 10.82, "gamma": 90.0}}}, "ground_state": {"method": "r²SCAN", "program": "dft", "energy_above_hull_meV_per_atom": 0, "magnetic_order": "none"}, "notes_on_the_results": {"notes": ["Another cut of this face gives 1.74 J/m², as the mean of its two sides.", "Another cut of this face gives 1.59 J/m²."]}, "run_times": {"this_property": ["The learned potential PET-OMat, first guess at the structure, which DFT may not use (6 atoms): 7 s on 4 vCPUs (Intel Xeon).", "The learned potential PET-OMat, screening and relaxations of candidate slabs, 3 runs (at most 112 atoms): from 64 s (1 face) to 3.7 min (7 faces) on 16 vCPUs (AMD EPYC), summing to 6.3 min.", "r²SCAN relaxation in a fixed cell, 8 runs (cell with vacuum): from 49 s (24 atoms, 49 k-points, 5 steps) to 3.8 min (48 atoms, 28 k-points, 8 steps) on 16 vCPUs, summing to 15 min.", "r²SCAN single point, 11 runs: from 37 s (24 atoms, 100 k-points, cell with vacuum) to 99 s (48 atoms, 60 k-points, cell with vacuum) on 16 vCPUs (Intel Xeon), summing to 13 min.", "r²SCAN single point, 3 runs (6 atoms): from 42 s (1,500 k-points) to 56 s (1,920 k-points) on 4 vCPUs (Intel Xeon), summing to 2.4 min.", "Together these used 9.4 vCPU-hours.", "These runs were for 8 cuts of its faces together."]}}